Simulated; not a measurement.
{"formula": "LuH3", "space_group": "P-3c1", "property": "surface energy and work function", "of": {"face": "(1 0 -1 0)", "termination": "H, with LuH2 at 0.13 Å beneath it as cut"}, "method": {"name": "r²SCAN on a slab", "program": "dft", "known_error": "In our r²SCAN tests, work functions were 0.2 eV too low on average and up to 0.7 (37 faces of 16 crystals), and five elements' mean surface energies within 21% of measurement; compounds' are untested."}, "notes": ["The surface stress is rough: in our test on one face of a metal, it went from 0.8 to 1.9 N/m with the mesh and the thickness.", "The cut breaks 30.8 Lu–H (2.06 to 2.24 Å) and 20.5 Lu–Lu (3.50 Å) bonds per nm², for the two new faces together.", "The slab is bare and stoichiometric. A learned potential (PET-OMat) chose its cut and starting positions, from which r²SCAN relaxed it. A reconstruction may have been missed, and no other thickness was tried."], "caution": "Some of these results are doubtful; see the notes after them.", "structure": {"cell": {"a": 6.101, "c": 6.387}, "sites": [["Lu", "6f", 0.3381, 0, 0.25], ["H", "2a", 0, 0, 0.25], ["H", "4d", "1/3", "2/3", 0.1883], ["H", "12g", 0.0345, 0.3546, 0.9104]], "relaxed_in": "r²SCAN", "starting_structure": "a calculated one from the Materials Project", "slab": {"atoms": 48, "thickness_A": 10.6, "surface_cell": {"a": 6.1, "b": 6.39, "gamma": 90.0}}}, "values": {"surface_energy_J_per_m2": 1.2, "work_function_eV": null, "tensile_surface_stress_averaged_over_directions_N_per_m": 0.2, "outer_atoms_move_out_from_slab_middle_A": {"H": -0.16}}, "ground_state": {"method": "r²SCAN", "program": "dft", "energy_above_hull_meV_per_atom": 0, "magnetic_order": "none"}, "notes_on_the_results": {"notes": ["The crystal has next to no gap, but the slab has one of 0.31 eV, and its Fermi level is taken at the middle of that. So its levels are unreliable, and aren't given as values.", "The remaining notes are on the crystal's structure and ground state.", "The ground state's bands, in r²SCAN, touch or overlap only slightly, and that functional can close a real gap."]}, "run_times": {"this_property": ["The learned potential PET-OMat, first guess at the structure, which DFT may not use (24 atoms): 9 s on 4 vCPUs (Intel Xeon).", "The learned potential PET-OMat, screening and relaxations of candidate slabs, 4 runs: from 2.2 min (at most 112 atoms, 1 face) to 6.0 min (at most 200 atoms, 4 faces) on 16 vCPUs (AMD EPYC), summing to 16 min.", "r²SCAN relaxation in a fixed cell, 3 runs (cell with vacuum): from 27 s (48 atoms, 36 k-points, 4 steps) to 1.7 min (72 atoms, 30 k-points, 5 steps) on 16 vCPUs, summing to 2.6 min.", "r²SCAN single point, 6 runs: from 11 s (24 atoms, 891 k-points) to 70 s (72 atoms, 63 k-points, cell with vacuum) on 16 vCPUs, summing to 3.3 min.", "r²SCAN single point with band energies, 3 runs (cell with vacuum): from 19 s (48 atoms, 81 k-points, bands at 8 k-points) to 86 s (72 atoms, 63 k-points, bands at 20 k-points) on 16 vCPUs (AMD EPYC), summing to 2.4 min.", "Together these used 6.5 vCPU-hours.", "These runs were for 3 cuts of its faces together."]}}